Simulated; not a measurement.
{"formula": "Rb2Fe(SO4)2·6H2O", "space_group": "P2_1/c", "property": "orbital make-up of the electronic states", "method": {"name": "r²SCAN+U (U = 2.5 eV on Fe), with Löwdin's projections of the states", "program": "our DFT code", "known_error": "In our tests on eleven compounds of Cr to Ni, VASP's U, which acts on other orbitals than our DFT code's, gave the d states 1 to 9 points more of the valence edge, in one made the lowest empty state another band's, and moved the d states' centre up by up to 0.4 eV and the anion's p down by up to 0.6 in the five where those were compared, while another choice of orbitals often changes a share by 10 to 60% of itself."}, "notes": ["Our DFT code projects the states on free atoms' orbitals, made orthogonal by Löwdin's method, and our own script averages over energy, so counts and shares are approximate.", "A shell's centre is the mean energy of the middle 80% of its filled states, over all its element's atoms, and its marks are the means around their 10% and 90% points. Its count includes its share of the bonds, so a formally empty shell has one too.", "Energies are from the valence-band top, and states are counted down to −12 eV, or −17 for Rb 4p. A shell may have gaps between its marks, so its centre is a mean and needn't be a level. Weight in a distant band can pull a mark far out, and the centre too.", "The U lowers the filled states of the shell that it acts on and raises the empty ones, so these figures depend on its size.", "The shares of the highest filled and the lowest empty state are means over any states that are degenerate with them. Those within 0.3 eV can differ, since a flatter band nearby can outweigh that state.", "The rest of the states lies in shells that aren't named, such as most elements' outer s, or in no orbital, as between the atoms. At the lowest empty state it is so large that the named shells are a poor description. Most metals' empty p shells aren't projected on, so their neighbours' counts and shares take in part of that weight.", "These states are calculated without spin–orbit coupling, which would split Rb 4p.", "The remaining notes are on the crystal's structure and ground state.", "In our tests on oxides, the gap in r²SCAN with a U missed measured ones by 0.5 eV on average, and was about as often too wide as too narrow.", "r²SCAN+U can choose the wrong magnetic order, or give one to a crystal that really has none."], "caution": "Some of these results are doubtful; see the notes after them.", "values": {"filled_shells": {"Rb 4p": {"electrons_per_atom": 6.0, "centre_eV": -10.2, "lower_mark_eV": -10.4, "upper_mark_eV": -9.9}, "Fe 3d": {"electrons_per_atom": 6.2, "centre_eV": -3.08, "lower_mark_eV": -6.1, "upper_mark_eV": -0.2}, "H 1s": {"electrons_per_atom": 0.4, "centre_eV": -8.84, "lower_mark_eV": -10.1, "upper_mark_eV": -6.1}, "S 3p": {"electrons_per_atom": 1.2, "centre_eV": -7.56, "lower_mark_eV": -9.0, "upper_mark_eV": -5.7}, "O 2p": {"electrons_per_atom": 5.0, "centre_eV": -4.95, "lower_mark_eV": -9.0, "upper_mark_eV": -2.2}}, "shares_within_0.3_eV_of_the_valence_band_top_percent": {"Fe 3d": 95, "O 2p": 3, "the rest": 1}, "shares_within_0.3_eV_of_the_conduction_band_bottom_percent": {"Fe 3d": 93, "O 2p": 2, "H 1s": 1, "the rest": 4}, "shares_of_the_highest_filled_state_percent": {"Fe 3d": 95, "O 2p": 3, "the rest": 1}, "shares_of_the_lowest_empty_state_percent": {"Fe 3d": 52, "H 1s": 6, "O 2p": 1, "the rest": 41}, "other_spins_edge_below_the_valence_band_top_eV": 1.41, "other_spins_edge_above_the_conduction_band_bottom_eV": 0.02, "top_and_bottom_have_opposite_spins": false}, "structure": {"cell": {"a": 6.275, "b": 12.416, "c": 9.17, "beta": 105.29}, "sites": [["Rb", "4e", 0.3457, 0.1506, 0.6299], ["Fe", "2a", 0, 0, 0], ["H", "4e", 0.0133, 0.6891, 0.6529], ["H", "4e", 0.0785, 0.5996, 0.7779], ["H", "4e", 0.0954, 0.1283, 0.2484], ["H", "4e", 0.3235, 0.0971, 0.2165], ["H", "4e", 0.325, 0.645, 0.5274], ["H", "4e", 0.3375, 0.5632, 0.4], ["S", "4e", 0.2711, 0.6377, 0.0971], ["O", "4e", 0.0165, 0.1142, 0.8242], ["O", "4e", 0.0574, 0.6749, 0.1208], ["O", "4e", 0.1702, 0.1182, 0.1684], ["O", "4e", 0.2331, 0.5727, 0.9577], ["O", "4e", 0.2985, 0.569, 0.4968], ["O", "4e", 0.3903, 0.57, 0.2271], ["O", "4e", 0.4118, 0.7322, 0.0878]], "relaxed_in": "r²SCAN+U (U = 2.5 eV on Fe)", "starting_structure": "a calculated one from the Materials Project"}, "ground_state": {"method": "r²SCAN+U", "program": "our DFT code", "energy_above_hull_meV_per_atom": 0, "magnetic_order": "ferromagnetic", "kind_of_order_is_decided_in_this_method": false}, "notes_on_the_results": {"notes": ["What a shell has below the lowest energy that is counted, as in the 2s bands of N, O and F, is left out, so its count can be short. That limit may run through a band here, so the marks and centres of H 1s may depend on it.", "The highest energy at which Rb 4p holds most of the states is −9.99 eV, and the next band begins 0.40 eV above that.", "The remaining notes are on the crystal's structure and ground state.", "The magnetic order is undecided, since the lowest states are too close to rank with confidence.", "The electrons with a U may settle in several states, and this is the lowest that a search found in this cell."]}, "run_times": {"this_property": ["Our DFT code, r²SCAN+U single point with density of states (62 atoms, 36 k-points, 315-point k-mesh for the density of states, spin-polarised): 5.0 min on 16 vCPUs (AMD EPYC)."]}}